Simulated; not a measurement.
{"material": "amorphous B₀.₈Y₀.₂O₁.₅ on GaN", "family": "amorphous insulators on GaN and silicon carbide", "design": {"channel": "GaN", "host": "B", "guest": "Y", "share": 0.2, "nitrogen": 0}, "what": "one cell of amorphous B₀.₈Y₀.₂O₁.₅", "formula": "Y10B40O75", "method": "Quenched from the melt with the learned potential PET-MAD, which also gave the vibrations, and relaxed with its cell in r²SCAN (our DFT code). The gap with vibrations is from one snapshot, so its difference from the gap at rest is noisy. A gap is at Γ. It passes over one filled level for every 20 anions, and up to as many empty ones that are spread over fewer than ten atoms. The optical permittivity is from r²SCAN in VASP.", "check_against_measurements": {"summary": "Barriers for holes were compared with 18 photoemission values from three groups, mostly of simple oxides on GaN. A change of insulator within one group's values was 0.63 eV off, against 1.03 eV for predicting no change, but among the metal oxides alone it was hardly better than predicting no change. Barriers for electrons failed the same check (1.6 eV off, no better than no change), and oxynitrides, the interface's own dipole and the other properties are unchecked.", "properties": {"barrier for holes": {"bar": "missed, with an error in a change of 0.63 eV, where 0.5 was allowed and predicting no change gives 1.03", "least_change_taken_as_resolved": "0.65 eV"}}, "failed": {"barrier for electrons": "an error in a change of 1.63 eV, against a bar of 0.50 and 1.60 for predicting no change"}}, "known_limit": "Against 12 measured cases on GaN and SiC, ten of this method's conduction edges were within about 0.8 eV, as often high as low. MgO's was about 3 eV too low, and that of an oxide of Al and Ti 1.5 eV too high. So a change in the barrier for electrons between insulators was no better than predicting none.", "caveats": ["By our own rule, a cell is partly crystallised if its cations' strongest Bragg peak is over half a perfect crystal's. Glassy ones have 0.15 to 0.4 of it, and some lie between.", "The hybrid's gaps of these glasses can miss those of real films by about 2 eV either way. Silica's is 9.9 eV against a measured 8.9 (Afanas'ev and Stesmans, 2000), and MgO's barriers on GaN are 2.3 eV for holes and 0.1 for electrons, against a measured 1.2 and 2.8 (Supardan and colleagues, 2019)."], "quench_ps": 14.7, "partly_crystallised": false, "density_g_cm3": 2.497, "optical_permittivity_zz": 2.36, "gap_ev": {"r2scan": 5.48, "hse06": 6.65, "dielectric_dependent_pbe0": 9.175, "dielectric_dependent_pbe0_with_vibrations": 8.801}, "cations": {"B": {"anions_around": 3.1, "median_bond_angstrom": 1.378}, "Y": {"anions_around": 7.1, "median_bond_angstrom": 2.37}}, "largest_force_left_ev_angstrom": 1.228, "structure_from_learned_potential": {"lattice_angstrom": [[11.917, 0.0, 0.0], [0.0, 11.917, 0.0], [0.0, 0.0, 11.917]], "sites_fractional": [["O", 0.618, 0.2323, 0.9428], ["O", 0.5286, 0.5891, 0.4868], ["Y", 0.4946, 0.1042, 0.9118], ["O", 0.6777, 0.4764, 0.4133], ["B", 0.1172, 0.3139, 0.1151], ["O", 0.7224, 0.4586, 0.2106], ["O", 0.7188, 0.2013, 0.4974], ["B", 0.5167, 0.0752, 0.4053], ["B", 0.5996, 0.9483, 0.772], ["O", 0.2544, 0.7586, 0.6598], ["O", 0.3044, 0.9773, 0.579], ["O", 0.8132, 0.7615, 0.4776], ["B", 0.2313, 0.0197, 0.6541], ["B", 0.5302, 0.8707, 0.4817], ["O", 0.0363, 0.4603, 0.5351], ["B", 0.0639, 0.5737, 0.4965], ["O", 0.9939, 0.5987, 0.2175], ["Y", 0.9295, 0.4391, 0.1704], ["O", 0.5797, 0.3178, 0.1669], ["B", 0.3986, 0.637, 0.8349], ["O", 0.8572, 0.3085, 0.5937], ["O", 0.1758, 0.7498, 0.9104], ["O", 0.8577, 0.4395, 0.3531], ["B", 0.437, 0.6845, 0.0333], ["O", 0.3972, 0.2414, 0.8489], ["O", 0.9886, 0.1999, 0.8543], ["B", 0.3347, 0.1982, 0.4295], ["O", 0.3156, 0.3138, 0.4287], ["O", 0.7769, 0.2843, 0.1339], ["O", 0.5191, 0.3993, 0.8865], ["O", 0.4853, 0.9686, 0.4323], ["B", 0.7495, 0.4546, 0.3229], ["B", 0.0245, 0.9166, 0.4149], ["O", 0.2339, 0.9813, 0.7618], ["O", 0.782, 0.0825, 0.1503], ["O", 0.0755, 0.3304, 0.2294], ["B", 0.0279, 0.2732, 0.935], ["B", 0.4026, 0.561, 0.2013], ["O", 0.2096, 0.3615, 0.6751], ["O", 0.4001, 0.4067, 0.7332], ["B", 0.5993, 0.3402, 0.9437], ["O", 0.127, 0.4307, 0.0674], ["B", 0.1944, 0.6407, 0.8984], ["Y", 0.2879, 0.94, 0.3914], ["O", 0.2996, 0.7523, 0.3861], ["O", 0.7476, 0.5821, 0.6778], ["B", 0.3101, 0.4025, 0.6637], ["O", 0.423, 0.9034, 0.9072], ["B", 0.4018, 0.0497, 0.1449], ["O", 0.495, 0.3999, 0.431], ["B", 0.3254, 0.2469, 0.1249], ["O", 0.4399, 0.1609, 0.4178], ["B", 0.8038, 0.52, 0.7584], ["B", 0.7779, 0.1865, 0.1944], ["O", 0.3843, 0.6078, 0.0983], ["O", 0.7393, 0.5146, 0.858], ["O", 0.8684, 0.1126, 0.5954], ["O", 0.6643, 0.9732, 0.8667], ["O", 0.8668, 0.4737, 0.0065], ["O", 0.2394, 0.136, 0.4436], ["O", 0.9564, 0.9913, 0.4717], ["B", 0.8668, 0.0133, 0.5367], ["B", 0.3914, 0.3935, 0.4722], ["O", 0.4751, 0.9854, 0.0769], ["O", 0.4575, 0.8128, 0.5434], ["O", 0.7783, 0.935, 0.0221], ["B", 0.7422, 0.85, 0.4913], ["Y", 0.0944, 0.8734, 0.8109], ["O", 0.1727, 0.6871, 0.2437], ["O", 0.4736, 0.6586, 0.925], ["O", 0.7792, 0.1985, 0.3099], ["Y", 0.3648, 0.6534, 0.543], ["Y", 0.3953, 0.8758, 0.7155], ["O", 0.0025, 0.8027, 0.4162], ["B", 0.0851, 0.6184, 0.2756], ["B", 0.9382, 0.0954, 0.8909], ["B", 0.448, 0.8886, 0.0149], ["O", 0.3393, 0.5853, 0.2933], ["O", 0.6353, 0.8357, 0.457], ["O", 0.078, 0.2392, 0.5109], ["O", 0.4436, 0.6625, 0.7337], ["Y", 0.029, 0.3359, 0.6874], ["O", 0.6737, 0.4133, 0.0148], ["O", 0.1077, 0.5567, 0.3782], ["B", 0.1083, 0.4559, 0.9576], ["B", 0.9249, 0.7383, 0.4664], ["O", 0.5944, 0.8448, 0.7255], ["B", 0.4851, 0.3779, 0.185], ["B", 0.7682, 0.4684, 0.9613], ["O", 0.8575, 0.1133, 0.9703], ["O", 0.7718, 0.9491, 0.5417], ["O", 0.1133, 0.5607, 0.9163], ["Y", 0.6319, 0.6801, 0.7925], ["O", 0.3423, 0.4579, 0.5547], ["O", 0.4526, 0.7895, 0.0739], ["O", 0.1158, 0.9533, 0.3648], ["O", 0.7263, 0.7829, 0.9033], ["O", 0.0548, 0.7774, 0.6644], ["O", 0.295, 0.5976, 0.8564], ["O", 0.2157, 0.2451, 0.1062], ["O", 0.0269, 0.2588, 0.0469], ["B", 0.4343, 0.3431, 0.8248], ["B", 0.7053, 0.1662, 0.3899], ["B", 0.5641, 0.4958, 0.4431], ["O", 0.4916, 0.4893, 0.2125], ["B", 0.7264, 0.8913, 0.9287], ["O", 0.5219, 0.0267, 0.7414], ["O", 0.618, 0.0976, 0.3612], ["O", 0.3774, 0.3368, 0.175], ["O", 0.8994, 0.4676, 0.7337], ["O", 0.3909, 0.1547, 0.0928], ["O", 0.3544, 0.0168, 0.2385], ["O", 0.1518, 0.6305, 0.5582], ["B", 0.268, 0.6796, 0.3063], ["B", 0.8159, 0.2094, 0.5616], ["O", 0.9733, 0.998, 0.8527], ["O", 0.0729, 0.3694, 0.8854], ["B", 0.1481, 0.7249, 0.6291], ["B", 0.805, 0.0437, 0.0438], ["B", 0.1511, 0.1566, 0.5252], ["B", 0.6866, 0.3652, 0.1396], ["Y", 0.8397, 0.4869, 0.5395], ["Y", 0.1276, 0.3699, 0.3948], ["O", 0.9543, 0.6313, 0.4962], ["O", 0.1512, 0.0988, 0.6234]]}, "structure_after_r2scan": {"lattice_angstrom": [[11.643, 0.227, 0.218], [0.227, 12.178, 0.031], [0.218, 0.031, 11.834]], "sites_fractional": [["O", 0.6181, 0.2347, 0.9337], ["O", 0.5309, 0.5862, 0.4755], ["Y", 0.491, 0.1159, 0.9133], ["O", 0.6894, 0.4703, 0.4136], ["B", 0.1247, 0.311, 0.0952], ["O", 0.7237, 0.4486, 0.2082], ["O", 0.7278, 0.1858, 0.4993], ["B", 0.5331, 0.0749, 0.3959], ["B", 0.5828, 0.9467, 0.7775], ["O", 0.2313, 0.7672, 0.6433], ["O", 0.3138, 0.9959, 0.5803], ["O", 0.8284, 0.7762, 0.5465], ["B", 0.2302, 0.0368, 0.6527], ["B", 0.5413, 0.8796, 0.4831], ["O", 0.0426, 0.4618, 0.5172], ["B", 0.0712, 0.5713, 0.4767], ["O", 0.0093, 0.6003, 0.195], ["Y", 0.9408, 0.4472, 0.1564], ["O", 0.5826, 0.3092, 0.1692], ["B", 0.3917, 0.6541, 0.8397], ["O", 0.8551, 0.3168, 0.5704], ["O", 0.1093, 0.7417, 0.8771], ["O", 0.8727, 0.4439, 0.3391], ["B", 0.441, 0.6707, 0.0362], ["O", 0.3897, 0.2511, 0.8557], ["O", 0.9845, 0.1927, 0.8459], ["B", 0.3517, 0.2058, 0.4278], ["O", 0.3303, 0.318, 0.4472], ["O", 0.7845, 0.2765, 0.1301], ["O", 0.5055, 0.402, 0.9043], ["O", 0.4953, 0.9725, 0.4231], ["B", 0.7597, 0.4498, 0.3177], ["B", 0.0361, 0.9244, 0.4823], ["O", 0.2106, 0.9832, 0.7519], ["O", 0.7852, 0.0791, 0.1544], ["O", 0.0862, 0.3333, 0.2117], ["B", 0.027, 0.2647, 0.9233], ["B", 0.4238, 0.5559, 0.2182], ["O", 0.2045, 0.3627, 0.6683], ["O", 0.373, 0.4271, 0.7633], ["B", 0.5945, 0.3405, 0.9467], ["O", 0.1295, 0.4243, 0.0406], ["B", 0.1644, 0.6443, 0.8798], ["Y", 0.2932, 0.9477, 0.3993], ["O", 0.286, 0.7689, 0.3845], ["O", 0.7435, 0.5806, 0.6744], ["B", 0.3008, 0.4129, 0.6755], ["O", 0.3817, 0.8539, 0.8921], ["B", 0.3857, 0.0345, 0.1328], ["O", 0.5152, 0.3905, 0.4644], ["B", 0.3337, 0.2385, 0.1252], ["O", 0.4579, 0.1653, 0.4027], ["B", 0.7971, 0.513, 0.7523], ["B", 0.7898, 0.183, 0.1943], ["O", 0.4403, 0.5821, 0.1064], ["O", 0.7305, 0.5099, 0.8547], ["O", 0.8841, 0.132, 0.6154], ["O", 0.6468, 0.973, 0.871], ["O", 0.866, 0.4685, 0.996], ["O", 0.2543, 0.1469, 0.4311], ["O", 0.9882, 0.9629, 0.5896], ["B", 0.884, 0.0206, 0.5972], ["B", 0.4035, 0.393, 0.495], ["O", 0.4254, 0.9696, 0.0403], ["O", 0.459, 0.8178, 0.53], ["O", 0.7666, 0.9384, 0.0227], ["B", 0.7581, 0.868, 0.5365], ["Y", 0.0632, 0.8729, 0.7663], ["O", 0.1811, 0.6934, 0.2327], ["O", 0.4775, 0.6505, 0.9235], ["O", 0.7987, 0.1972, 0.3101], ["Y", 0.3672, 0.6596, 0.5311], ["Y", 0.3805, 0.8741, 0.7096], ["O", 0.0031, 0.8258, 0.4434], ["B", 0.097, 0.6188, 0.2573], ["B", 0.9272, 0.0935, 0.877], ["B", 0.4045, 0.8636, 0.9991], ["O", 0.358, 0.6125, 0.2972], ["O", 0.6559, 0.8594, 0.4848], ["O", 0.0777, 0.2416, 0.49], ["O", 0.4341, 0.675, 0.7323], ["Y", 0.0262, 0.32, 0.6735], ["O", 0.6737, 0.4049, 0.0148], ["O", 0.1191, 0.5527, 0.3574], ["B", 0.1054, 0.4458, 0.93], ["B", 0.9419, 0.7502, 0.5101], ["O", 0.5893, 0.8493, 0.7235], ["B", 0.4836, 0.3621, 0.2028], ["B", 0.7644, 0.4626, 0.9561], ["O", 0.858, 0.1082, 0.9719], ["O", 0.7834, 0.9708, 0.5761], ["O", 0.1088, 0.5443, 0.8789], ["Y", 0.629, 0.6865, 0.7915], ["O", 0.3516, 0.4649, 0.5711], ["O", 0.4155, 0.7749, 0.0737], ["O", 0.1141, 0.9843, 0.4303], ["O", 0.7115, 0.787, 0.9095], ["O", 0.0269, 0.7484, 0.6368], ["O", 0.2854, 0.631, 0.8762], ["O", 0.229, 0.2438, 0.0851], ["O", 0.0345, 0.2528, 0.0355], ["B", 0.4192, 0.3549, 0.8419], ["B", 0.7231, 0.1584, 0.3892], ["B", 0.5738, 0.4885, 0.4494], ["O", 0.481, 0.4627, 0.2551], ["B", 0.7129, 0.8937, 0.9333], ["O", 0.496, 0.0208, 0.7538], ["O", 0.6406, 0.0894, 0.3568], ["O", 0.3756, 0.3212, 0.1895], ["O", 0.894, 0.4564, 0.7236], ["O", 0.4046, 0.1453, 0.1011], ["O", 0.3428, 0.0029, 0.2304], ["O", 0.1614, 0.6235, 0.5388], ["B", 0.2724, 0.697, 0.3008], ["B", 0.8212, 0.2146, 0.5593], ["O", 0.9426, 0.0007, 0.82], ["O", 0.0672, 0.3574, 0.8669], ["B", 0.1363, 0.7136, 0.6085], ["B", 0.8024, 0.041, 0.0455], ["B", 0.1593, 0.1661, 0.5128], ["B", 0.6914, 0.3564, 0.139], ["Y", 0.849, 0.4958, 0.5301], ["Y", 0.137, 0.369, 0.3766], ["O", 0.9625, 0.6378, 0.4782], ["O", 0.1639, 0.1294, 0.622]]}, "run_times": ["r²SCAN and HSE06 on the channel's crystal in our DFT code (4 atoms): 11 s on 16 vCPUs (Intel Xeon).", "melt, quench and vibrations of the glass with PET-MAD, 6 runs (125 atoms): 1,165 to 4,901 s each on 4 vCPUs (AMD EPYC, Intel Xeon).", "r²SCAN relaxation of the glass in our DFT code, 6 runs (125 atoms): 415 to 744 s each on 16 vCPUs (AMD EPYC, Intel Xeon).", "levels of the glass in our DFT code, once with HSE06 and twice with dielectric-dependent PBE0, 6 runs (125 atoms): 225 to 675 s each on 16 vCPUs (AMD EPYC, Intel Xeon).", "melt and quench of the insulator on the channel with PET-MAD, 10 runs (302 atoms): 1,506 to 2,390 s each on 16 vCPUs (AMD EPYC).", "r²SCAN relaxation of the stack in our DFT code, 10 runs (392 atoms): 441 to 1,393 s each on 16 vCPUs (AMD EPYC, Intel Xeon)."]}